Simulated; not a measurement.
{"formula": "Sc4Mn2Zn3C3", "space_group": "C2/c", "property": "altermagnetism and spin splitting", "method": {"name": "r²SCAN", "program": "dft", "known_error": "Its classing of a given order agreed with a second analysis for all 137 antiferromagnets in our tests, so it is as sure as the calculated order and structure."}, "notes": ["The remaining notes are on the crystal's structure and ground state.", "r²SCAN can give a metal moments that are too large, or that the real one lacks, and can choose the wrong order."], "structure": {"cell": {"a": 9.545, "b": 5.532, "c": 13.7, "beta": 103.7}, "sites": [["Sc", "8f", 0.1164, 0.0757, 0.096], ["Sc", "8f", 0.2136, 0.0868, 0.404], ["Mn", "8f", 0.0642, 0.4125, 0.9318], ["Zn", "4e", 0, 0.8406, 0.25], ["Zn", "8f", 0.1293, 0.4529, 0.248], ["C", "4c", 0.25, 0.25, 0], ["C", "8f", 0.0796, 0.2612, 0.4999]], "relaxed_in": "r²SCAN", "starting_structure": "a calculated one from the Open Quantum Materials Database"}, "values": {"is_altermagnet": false, "largest_spin_moment_within_a_sphere_μB": 2.6, "best_other_order_less_best_altermagnet_meV_per_magnetic_atom": -265}, "ground_state": {"method": "r²SCAN", "program": "dft", "energy_above_hull_meV_per_atom": 70, "magnetic_order": "antiferromagnetic"}, "notes_on_the_results": {"notes": ["In the calculated order, spins are opposed in all of the Mn–Mn pairs at 2.65 Å. The real crystal's pattern can be another.", "It isn't an altermagnet, since an inversion takes one spin's atoms to the other's, which makes the two spins' bands the same at every k-point. Of the orders that were searched, the best altermagnet lies 265 meV per Mn higher. That compares the best order of each sort on the structure and k-points of the search's rougher runs, and so leaves out what each gains by relaxing."]}}